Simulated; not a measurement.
{"formula": "Sn3Te3Se", "space_group": "P2_1/m", "property": "electric field gradients and quadrupole couplings", "method": {"name": "r²SCAN+rVV10", "program": "dft", "known_error": "In our tests on 74 crystals, 83 quadrupole couplings of various elements lay typically 10% from the measured ones, and within 25% four times in five, though small ones can be far off."}, "notes": ["The gradients are for atoms at rest. Vzz is the tensor's principal value of largest size. A site's number counts its element's sites in the structure's order.", "Spin–orbit coupling is left out, which can move the gradients at and beside Sn and Te. In our tests it moved some heavy elements' by next to nothing, and Bi's in Bi₂Se₃ by over half."], "caution": "Some of these results are doubtful; see the notes after them.", "structure": {"cell": {"a": 8.576, "b": 4.211, "c": 11.983, "beta": 90.74}, "sites": [["Sn", "2e", 0.1233, 0.25, 0.1256], ["Sn", "2e", 0.1205, 0.25, 0.6225], ["Sn", "2e", 0.6305, 0.25, 0.627], ["Te", "2e", 0.1335, 0.25, 0.876], ["Te", "2e", 0.6244, 0.25, 0.3575], ["Te", "2e", 0.632, 0.25, 0.8755], ["Se", "2e", 0.1247, 0.25, 0.3737]], "relaxed_in": "r²SCAN+rVV10", "starting_structure": "a calculated one from the Alexandria database"}, "values": {"sites": {"Sn1": {"Vzz_1e21_V_per_m2": 9.09, "asymmetry": 0.11}, "Sn2": {"Vzz_1e21_V_per_m2": 1.55, "asymmetry": 0.38}, "Sn3": {"Vzz_1e21_V_per_m2": -7.43, "asymmetry": 0.08}, "Te1": {"Vzz_1e21_V_per_m2": 14.5, "asymmetry": 0.44}, "Te2": {"Vzz_1e21_V_per_m2": -16.8, "asymmetry": 0.41}, "Te3": {"Vzz_1e21_V_per_m2": 3.85, "asymmetry": 0.23}, "Se": {"Vzz_1e21_V_per_m2": 1.33, "asymmetry": 0.01, "Vzz_axis": "along c (towards a neighbouring Sn)"}}}, "ground_state": {"method": "r²SCAN+rVV10", "program": "dft", "energy_above_hull_meV_per_atom": 54, "magnetic_order": "none"}, "notes_on_the_results": {"notes": ["At Se, a coarser mesh of k-points changes the gradient by 14%.", "By Löwdin's projections, Se's p orbital along the axis of Vzz holds 1.48 electrons, and the two across it 1.49 each on average. These counts move charge from anions to cations, so they compare only between sites with like neighbours, and to about 0.03 electron. In our tests an imbalance of under 0.2 electron followed the gradient poorly.", "At Sn1, Sn2, Sn3, Te1, Te2 and Te3, a coarser mesh of k-points may change the gradient by up to a quarter, or by 0.04 × 10²¹ V/m² where it is small."]}, "run_times": {"this_property": ["r²SCAN+rVV10 single point with electric field gradients, 2 runs (14 atoms): 18 s (192 k-points) and 31 s (432 k-points) on 16 vCPUs (AMD EPYC).", "r²SCAN+rVV10 single point (14 atoms, 192 k-points): 30 s on 16 vCPUs (AMD EPYC).", "Together these used 21 vCPU-minutes."]}}